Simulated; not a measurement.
{"formula": "Sb2Se", "space_group": "P-3m1", "property": "band gap", "method": {"name": "HSE06, without phonons or spin–orbit coupling, but for the values that name the coupling", "program": "dft", "known_error": "In our tests HSE06 closed several narrow gaps, of up to 0.3 eV, and an optical one of 0.75 eV. A zero can also be false where the real crystal has a lower symmetry."}, "notes": ["The calculation keeps the crystal's symmetry, so it could miss a gap that needs orbitals or charges to order, or atoms to pair.", "The change that spin–orbit coupling makes to the gap is from HSE06 made self-consistent with it.", "A gap that the coupling opens usually lies between inverted bands."], "caution": "The crystal's structure or ground state is in some doubt; see the notes after the results.", "values": {"band_gap_eV": 0.0, "band_gap_with_spin_orbit_eV": 0.07}, "structure": {"cell": {"a": 4.173, "c": 17.314}, "sites": [["Sb", "2c", 0, 0, 0.3368], ["Sb", "2d", "1/3", "2/3", 0.1031], ["Sb", "2d", "1/3", "2/3", 0.4276], ["Se", "1a", 0, 0, 0], ["Se", "2d", "1/3", "2/3", 0.8112]], "relaxed_in": "r²SCAN+rVV10", "starting_structure": "a calculated one, made by putting other elements into a structure from the Materials Project or the Crystallography Open Database and relaxing it with the learned potential PET-OMat"}, "ground_state": {"method": "r²SCAN+rVV10", "program": "dft", "energy_above_hull_meV_per_atom": 20, "band_gap_eV": 0.0, "band_gap_with_spin_orbit_eV": 0.0, "magnetic_order": "none"}, "notes_on_the_results": {"notes": ["The valence and conduction bands overlap, by at least 0.10 eV.", "The remaining notes are on the crystal's structure and ground state.", "The ground state's bands, in r²SCAN+rVV10, touch or overlap only slightly, and that functional can close a real gap."]}, "run_times": {"this_property": ["HSE06 single point with band energies (9 atoms, 98 k-points, bands at 7 k-points): 31 s on 16 vCPUs (AMD EPYC).", "HSE06+SOC single point with band energies, 4 runs (9 atoms, 98 k-points): from 3.0 min (bands at 2 k-points) to 5.0 min (bands at 11 k-points) on 32 vCPUs (AMD EPYC), summing to 17 min.", "Together these used 9.4 vCPU-hours."]}}